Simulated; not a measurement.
{"formula": "TaFe2Rh", "space_group": "P4/mmm", "property": "orbital make-up of the electronic states", "method": {"name": "r²SCAN, with Löwdin's projections of the states", "program": "our DFT code", "known_error": "In our tests on 61 crystals, our DFT code and VASP agreed within 0.05 eV on a centre and 1 point on a share nine times in ten, but another choice of orbitals often changes a share by 10 to 60% of itself, and typically moves a centre by 0.1 eV, or by 0.3 for an early metal's d and 0.7 for a metal's p."}, "notes": ["Our DFT code projects the states on free atoms' orbitals, made orthogonal by Löwdin's method, and our own script averages over energy, so counts and shares are approximate.", "A shell's centre is the mean energy of the middle 80% of its filled states, over all its element's atoms, and its marks are the means around their 10% and 90% points. Its count includes its share of the bonds, so a formally empty shell has one too.", "Energies are from the Fermi level, and states are counted down to −12 eV, or −17 for Ta 5d. A shell may have gaps between its marks, so its centre is a mean and needn't be a level. Weight in a distant band can pull a mark far out, and the centre too.", "Densities of states are of both spins, and are converged to about 5%, except beside narrow peaks and in dips. Those at the Fermi level are averaged over about 0.1 eV, so beside a steep edge they take in its tail.", "The rest of the states lies in shells that aren't named, such as most elements' outer s, or in no orbital, as between the atoms. Most metals' empty p shells aren't projected on, so their neighbours' counts and shares take in part of that weight.", "These states are calculated without spin–orbit coupling, which would split Ta 5d.", "The remaining notes are on the crystal's structure and ground state.", "r²SCAN puts the magnetic metals Cr, Fe and Co too low in energy beside many of their compounds, so one that has been made can seem unstable, most of all where that element is among its competing phases.", "r²SCAN can give a metal moments that are too large, or that the real one lacks, and can choose the wrong order."], "values": {"filled_shells": {"Ta 5d": {"electrons_per_atom": 4.0, "centre_eV": -3.24, "lower_mark_eV": -5.4, "upper_mark_eV": -0.9}, "Fe 3d": {"electrons_per_atom": 6.7, "centre_eV": -2.48, "lower_mark_eV": -4.5, "upper_mark_eV": -0.6}, "Rh 4d": {"electrons_per_atom": 8.3, "centre_eV": -3.4, "lower_mark_eV": -5.2, "upper_mark_eV": -1.2}}, "states_at_the_fermi_level_per_eV_per_atom": 0.58, "mean_states_per_eV_per_atom_in_ranges_from_the_fermi_level": {"−1.5 to 0 eV": 1.0, "−0.3 to 0 eV": 0.71, "0 to 0.3 eV": 0.51, "0 to 1.5 eV": 0.84}, "shares_at_the_fermi_level_percent": {"Fe 3d": 65, "Ta 5d": 13, "Rh 4d": 12, "the rest": 11}, "states_at_the_fermi_level_per_eV_per_atom_of_its_element": {"Ta 5d": 0.31, "Fe 3d": 0.75, "Rh 4d": 0.27}}, "structure": {"cell": {"a": 3.746, "c": 3.873}, "sites": [["Ta", "1a", 0, 0, 0], ["Fe", "2e", 0, 0.5, 0.5], ["Rh", "1c", 0.5, 0.5, 0]], "relaxed_in": "r²SCAN", "starting_structure": "a calculated one from the Alexandria database"}, "ground_state": {"method": "r²SCAN", "program": "our DFT code", "energy_above_hull_meV_per_atom": 107, "magnetic_order": "ferrimagnetic"}, "notes_on_the_results": {"notes": ["Within 1.5 eV of the Fermi level the density of states, per eV and atom and averaged over about 0.1 eV, is highest (1.34) at −0.95 eV. Within 1.5 eV of the Fermi level it is lowest (0.48) at +0.30 eV."]}, "run_times": {"this_property": ["Our DFT code, r²SCAN single point with density of states (4 atoms, 900 k-points, 5,508-point k-mesh for the density of states, spin-polarised): 92 s on 4 vCPUs (Intel Xeon)."]}}